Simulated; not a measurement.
{"formula": "DyPd2Si", "space_group": "Pnma", "property": "Bader charges", "method": {"name": "r²SCAN, with Bader's analysis of the density", "program": "our DFT code", "known_error": "In our tests on ten compounds of lanthanides with 4f in the core, our DFT code's charge on the lanthanide was 0.03 to 0.08 e higher than VASP's, and no other element's differed by more."}, "notes": ["A Bader charge is not an oxidation state: in a salt it's usually smaller, and in an alloy it also counts how the atoms share the space.", "Our own script averages the atoms' charges, and gives any maximum of the density on a bond between two like atoms of a non-metal or metalloid to those atoms.", "Electrons between the atoms, as in an electride, count as an atom's unless the density has a maximum there.", "The remaining notes are on the crystal's structure and ground state.", "Dy is calculated as trivalent, with its 4f electrons held in the core, so their moment and levels are left out. Its PAW file is pslibrary's, regenerated with an added f projector that was set by agreement with VASP."], "values": {"mean_charges_e": {"Dy": 1.66, "Pd": -0.86, "Si": 0.06}, "mean_basin_volumes_Å3": {"Dy": 15.8, "Pd": 19.6, "Si": 14.5}}, "structure": {"cell": {"a": 7.306, "b": 6.921, "c": 5.509}, "sites": [["Dy", "4c", 0.0289, 0.25, 0.1434], ["Pd", "8d", 0.1773, 0.0517, 0.5932], ["Si", "4c", 0.3771, 0.25, 0.8563]], "relaxed_in": "r²SCAN", "starting_structure": "a calculated one from the Materials Project"}, "ground_state": {"method": "r²SCAN", "program": "our DFT code", "energy_above_hull_meV_per_atom": 0, "magnetic_order_without_4f_moments": "none"}, "run_times": {"this_property": ["Our DFT code, r²SCAN single point with Bader charges (16 atoms, 336 k-points): 24 s on 16 vCPUs (AMD EPYC)."]}}